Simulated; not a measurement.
{"material": "amorphous Ti₀.₈Ga₀.₂O₁.₆₃N₀.₁₈ on GaN", "family": "amorphous insulators on GaN and silicon carbide", "design": {"channel": "GaN", "host": "Ti", "guest": "Ga", "share": 0.2, "nitrogen": 0.1}, "what": "band alignment of amorphous Ti₀.₈Ga₀.₂O₁.₆₃N₀.₁₈ on GaN(0001)", "method": "The line-up is the mean of 10 stacks in r²SCAN, and the insulator's edges are the median of 6 vibrating cells in dielectric-dependent PBE0. All were quenched with the learned potential PET-MAD. The channel's edges are HSE06's, with spin–orbit coupling. The code is our DFT code, but for the channel's lattice and spin–orbit shift and the permittivity, which are VASP's. The interfaces are abrupt, with no interlayer. A stack has a gap if r²SCAN gives it over 0.3 eV at its one k-point. The others are averaged in, and the barriers are unsound if they are the majority. VASP is version 6.6.1, in our patched build r9 for the channel, and our patched build r10 for the permittivity. Stacks and cells of the glass are tested by their structures, with limits of our own, and those that fail are left out of the means. A stack fails if no chain of bonds leads through its insulator, if it holds a molecule of N₂, or if it partly crystallised. A cell of the glass fails for either of the last two reasons, and also counts as partly crystallised if neighbouring cations' bond-order vectors q₆ overlap by over 0.5 on average. One with a bond between two anions is also run in r²SCAN on 2×2×2 k-points, and fails unless it has a gap of at least 0.5 eV there. Any that fail several tests are counted under only one. The method's own check against measurements was made without these tests. A bond between two anions is in 1 of the 6 cells of the glass that count. In 3 of the 6 cells of the glass that count, the conduction edge passes over a different number of empty levels in the snapshot than at rest, so its shift with the vibrations is partly a change of level. PET-MAD gives forces in two ways, as the gradient of its energy and by a quicker direct prediction, which needn't agree with it. The glass alone was quenched with the gradient. The stacks, and the glasses in the method's own check against measurements, were quenched with the direct forces. On average, the middles of the stacks' films are 87% as dense as the glass. The optical permittivity is from r²SCAN in VASP.", "check_against_measurements": {"summary": "Barriers for holes were compared with 18 photoemission values from three groups, mostly of simple oxides on GaN. A change of insulator within one group's values was 0.63 eV off, against 1.03 eV for predicting no change, but among the metal oxides alone it was hardly better than predicting no change. Barriers for electrons failed the same check (1.6 eV off, no better than no change), and oxynitrides, the interface's own dipole and the other properties are unchecked.", "properties": {"barrier for holes": {"bar": "missed, with an error in a change of 0.63 eV, where 0.5 was allowed and predicting no change gives 1.03", "least_change_taken_as_resolved": "0.65 eV"}}, "failed": {"barrier for electrons": "an error in a change of 1.63 eV, against a bar of 0.50 and 1.60 for predicting no change"}}, "known_limit": "Against 12 measured cases on GaN and SiC, ten of this method's conduction edges were within about 0.8 eV, as often high as low. MgO's was about 3 eV too low, and that of an oxide of Al and Ti 1.5 eV too high. So a change in the barrier for electrons between insulators was no better than predicting none.", "caveats": ["By our own rule, a cell is partly crystallised if its cations' strongest Bragg peak is over half a perfect crystal's. Glassy ones have 0.15 to 0.4 of it, and some lie between.", "The hybrid's gaps of these glasses can miss those of real films by about 2 eV either way. Silica's is 9.9 eV against a measured 8.9 (Afanas'ev and Stesmans, 2000), and MgO's barriers on GaN are 2.3 eV for holes and 0.1 for electrons, against a measured 1.2 and 2.8 (Supardan and colleagues, 2019)."], "against_photoemission": "This very pair wasn't compared. In the check's TiO₂ on GaN, the insulator's conduction edge over the channel's valence edge is 0.53 eV above one group's measured value, and the barrier for holes is 0.34 eV above one group's measured value. Nitrogen moves the valence edge, and this design may miss by another amount.", "percent_of_stacks_with_a_gap": 100.0, "channel_gap_ev": 3.154, "values": {"electron_barrier_ev": 0.61, "hole_barrier_ev": 0.509, "insulator_gap_ev": 4.273, "density_g_cm3": 3.681, "optical_permittivity": 4.851}, "standard_errors_of_sampling": {"electron_barrier_ev": 0.103, "hole_barrier_ev": 0.124, "insulator_gap_ev": 0.125, "density_g_cm3": 0.036, "optical_permittivity": 0.107}, "tests_of_the_structures": {"stacks": {"calculated": 10, "passed": 10}, "cells_of_the_glass": {"calculated": 6, "passed": 6}}, "definitions": "The barrier for holes is the channel's valence edge less the insulator's, and that for electrons is the insulator's conduction edge less the channel's. By our own rule, the glass's valence edge passes over one filled level for every 20 anions, which in oxides usually puts it 0.2 to 0.7 eV under the highest, and with nitrogen can put it further. Its conduction edge passes over up to as many empty levels that are spread over fewer than ten atoms.", "run_times": ["r²SCAN and HSE06 on the channel's crystal in our DFT code (4 atoms): 11 s on 16 vCPUs (Intel Xeon).", "melt and quench of the insulator on the channel with PET-MAD, 10 runs (289 atoms): 580 to 1,475 s each on 16 vCPUs (AMD EPYC, Intel Xeon).", "r²SCAN relaxation of the stack in our DFT code, 10 runs (379 atoms): 404 to 750 s each on 16 vCPUs (Intel Xeon).", "melt, quench and vibrations of the glass with PET-MAD, on its energy's gradient, 6 runs (112 atoms): 4,351 to 4,649 s each on 4 vCPUs (AMD EPYC).", "r²SCAN relaxation of the glass in our DFT code, 6 runs (112 atoms): 147 to 460 s each on 16 vCPUs (AMD EPYC, Intel Xeon).", "levels of the glass in our DFT code, once with HSE06 and twice with dielectric-dependent PBE0, 6 runs (112 atoms): 397 to 775 s each on 16 vCPUs (AMD EPYC, Intel Xeon).", "r²SCAN bands of the glass on 2×2×2 k-points in our DFT code (112 atoms): 45 s on 16 vCPUs (Intel Xeon)."]}